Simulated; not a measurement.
{"formula": "Cs2LiRuI6", "space_group": "P-3m1", "property": "relaxed structure and formation energy", "method": {"name": "r²SCAN+rVV10", "program": "our DFT code"}, "notes": ["A learned potential took the relaxation's first steps, and DFT finished it. No distortion of lower symmetry was looked for, except any that an order of spins or orbitals brings, so the crystal may be unstable against one.", "The values with spin–orbit coupling rest on a further run, with no atom moved and the spins started along c. All the others leave it out. In our tests on six compounds, our DFT code and VASP differed by 0.01 eV per atom on average in the coupling's effect on the formation energy.", "The hull is built from a list of measured and predicted phases of these elements, in the same method. Most of those were relaxed by a learned potential and then loosely by DFT, which in a few left the potential's cell as it was.", "In our tests the cohesive energies of 22 transition metals missed by 0.4 eV per atom on average, and a compound carries its elements' errors in proportion.", "The formation energy is relative to bcc Cs, bcc Li, hcp Ru and solid I₂.", "Our list of phases has no other structure of this formula, so none was compared.", "Its gap is called direct or indirect in the zone of the magnetic cell, which is twice as large as the crystal's primitive cell and folds its bands.", "Without a U, the gap in r²SCAN+rVV10 of a compound with moments on an open d shell can be several times too narrow.", "The magnetic orders were compared without spin–orbit coupling, which is strong on Ru, and can change which is lowest.", "r²SCAN+rVV10 can choose the wrong magnetic order, or give one to a crystal that really has none."], "caution": "Some of these results are doubtful; see the notes after them.", "structure": {"cell": {"a": 7.991, "c": 6.818}, "sites": [["Cs", "2d", "1/3", "2/3", 0.2559], ["Li", "1a", 0, 0, 0], ["Ru", "1b", 0, 0, 0.5], ["I", "6i", 0.1618, 0.8382, 0.7293]], "relaxed_in": "r²SCAN+rVV10", "before_relaxation": {"source": "a calculated one, made by putting other elements into a structure from the Materials Project or the Crystallography Open Database and relaxing it with the learned potential PET-OMat", "space_group": "P-3m1", "cell": {"a": 8.248, "c": 6.979}, "sites": [["Cs", "2d", "1/3", "2/3", 0.2666], ["Li", "1a", 0, 0, 0], ["Ru", "1b", 0, 0, 0.5], ["I", "6i", 0.1565, 0.8435, 0.7264]]}}, "values": {"formation_energy_eV_per_atom": -1.052, "energy_above_hull_meV_per_atom": 2, "cohesive_energy_eV_per_atom": 2.91, "band_gap_eV": 0.51, "gap_is_direct": true, "least_direct_gap_eV": 0.51, "density_g_per_cm3": 5.0, "volume_Å3_per_atom": 37.71, "magnetic_order": "antiferromagnetic", "kind_of_order_is_decided_in_this_method": false, "net_moment_μB_per_formula_unit": 0.0, "formation_energy_with_spin_orbit_eV_per_atom": -1.039, "band_gap_with_spin_orbit_eV": 0.48, "dimensions_of_bonding": 3, "is_polar": false, "nearest_neighbours_Å": {"Ru–I": 2.73, "Li–I": 2.9, "Cs–I": 4.0}, "neighbours": {"Cs": "12 I (6 at 4.00, 3 at 4.01 and 3 at 4.30 Å) [CsI₁₂ anticuboctahedron]", "Li": "6 I at 2.90 Å [LiI₆ octahedron, angles 84 to 96°]", "Ru": "6 I at 2.73 Å [RuI₆ octahedron]", "I": "1 Ru at 2.73 Å, 1 Li at 2.90 Å and 4 Cs (2 at 4.00, 1 at 4.01 and 1 at 4.30 Å)"}, "shortest_distances_of_other_pairs_Å": {"Li–Ru": 3.41}, "lowest_mixture_of_other_formulas": [{"formula": "Cs3Ru2I9", "space_group": "P6_3/mmc", "share_of_atoms": 0.7, "formation_energy_eV_per_atom": -0.858, "structure_is_by_analogy": true}, {"formula": "Cs3Li2I5", "space_group": "C2/m", "share_of_atoms": 0.167, "formation_energy_eV_per_atom": -1.628, "structure_is_from": "the Materials Project"}, {"formula": "LiI", "space_group": "Fm-3m", "share_of_atoms": 0.133, "formation_energy_eV_per_atom": -1.365, "structure_is_from": "the Materials Project"}], "energy_above_that_mixture_meV_per_atom": 2}, "notes_on_the_results": {"notes": ["Through its 6 I, Li shares faces with 2 Ru. Through its 6 I, Ru shares faces with 2 Li. That count leaves out Cs.", "The magnetic order is undecided, since the states that were compared may fill their orbitals differently.", "In its magnetic order, a distortion strains the crystal by up to 0.8% and shifts atoms by up to 0.03 Å, which is averaged out in the structure that is given.", "Spin–orbit coupling changes the gap by at most a third, and on average narrows the direct gaps by under a third of the least one, so the bands are taken not to be inverted by it. Its band edges weren't searched for again with spin–orbit coupling, so its gap with that may be too wide."], "on_the_method": {"known_error": "On compounds with a large volume per atom in our tests, it missed measured formation enthalpies by 0.06 eV per atom and volumes by 1.7% on average. Its competing phases and elements may have used any of our builds. Put on one zero, their energies agreed within 0.13 meV per atom in nine of ten, but about one magnetic run in fifty ended in another state."}}, "run_times": {"relaxation_and_ground_state": ["Our DFT code, r²SCAN+rVV10 single point, 2 runs (10 atoms, spin-polarised): 50 s (80 k-points, light settings) and 92 s (36 k-points) on 4 vCPUs (Intel Xeon).", "Our DFT code, r²SCAN+rVV10 single point, 2 runs (20 atoms, spin-polarised): 18 s (36 k-points, light settings) and 14 min (48 k-points) on 16 vCPUs (Intel Xeon).", "Our DFT code, r²SCAN+rVV10 relaxation (10 atoms, 150 k-points, spin-polarised, 6 steps): 5 s on one H100 GPU.", "Our DFT code, r²SCAN+rVV10 relaxation (10 atoms, 150 k-points, spin-polarised, 2 steps): 31 s on 4 vCPUs (AMD EPYC 9R45).", "Our DFT code, r²SCAN+rVV10 single point (10 atoms, 144 k-points, spin-polarised): 43 s on 4 vCPUs (Intel Xeon 6975P-C).", "Our DFT code, r²SCAN+rVV10 single point, 2 runs (10 atoms, light settings): 15 s (80 k-points) and 28 s (72 k-points, spin-polarised) on 4 vCPUs (Intel Xeon).", "Our DFT code, r²SCAN+rVV10 single point, 2 runs (20 atoms, spin-polarised, light settings): 25 s (36 k-points) and 38 s (40 k-points) on 16 vCPUs (Intel Xeon).", "Our DFT code, r²SCAN+rVV10 relaxation, 2 runs (20 atoms, spin-polarised): 52 s (48 k-points, 2 steps) and 2.8 min (36 k-points, 6 steps) on 16 vCPUs (Intel Xeon).", "Our DFT code, r²SCAN+rVV10 relaxation, 2 runs (20 atoms, spin-polarised): 14 min (48 k-points, 2 steps) and 41 min (36 k-points, 12 steps) on 32 vCPUs (Intel Xeon).", "Our DFT code, r²SCAN+rVV10 single point with band energies, 3 runs (20 atoms, spin-polarised): from 40 s (18 k-points, bands at 10 k-points) to 3.1 min (48 k-points, bands at 64 k-points) on 16 vCPUs (Intel Xeon), summing to 5.0 min.", "Our DFT code, r²SCAN+rVV10+SOC single point with band energies (20 atoms, 18 k-points, bands at 10 k-points): 52 s on 16 vCPUs (AMD EPYC).", "Together these used 36 vCPU-hours and 5 s of an H100."]}}